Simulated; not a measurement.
{"material": "amorphous Ge₂₈In₁₀Te₃₄S₂₈", "family": "selector and phase-change alloys", "design": {"base": "Te", "second": "S", "second_percent": 28, "third": "Ge", "third_percent": 28, "fourth": "In", "fourth_percent": 10}, "nominal_atomic_percent": {"Ge": 28.0, "In": 10.0, "S": 28.0, "Te": 34.0}, "method": "One cell of this glass, which learned potentials quenched from the melt and DFT then relaxed. One cell's values scatter about the glass's. The melts were cooled under a load, which was chosen to bring six trial glasses near their measured densities. So fast a quench leaves more disorder than a real glass has, and the composition may really crystallise or unmix. VASP then calculated the cells in r²SCAN+rVV10 at one k-point, without spin. A cell counts as relaxed if no force is over 0.15 eV/Å. A learned potential proposes how the ions follow a strain or a field, and directions in which it slides are pinned. That can leave one cell's modulus a fifth too high. The moduli are Voigt's averages, an upper bound. Neighbours are counted within 0.4 Å of the sum of their covalent radii but not across four-membered rings, and their means are over the atoms. The mean bond length averages each kind of bond's median. The formation energy is from the elements' crystals and molecules, whose runs had their own cutoff and k-meshes, with no correction. The electrons' responses are plain r²SCAN's. The spectrum is of independent electrons on a finer mesh, with the empty bands raised by HSE06's shift. Tauc's line is fitted where α is 100,000 to 400,000 per cm. The index is at 1550 nm, from that spectrum alone. The index leaves out the defects' absorption, below the Tauc gap or under 0.25 eV in r²SCAN. A nearly gapless cell's index can be a fifth from the others'.", "check_against_measurements": {"summary": "Against measurements on chalcogenide films and glasses, this method's mean error, and its root-mean-square error in a change, were: density 3% low and 4% (32 cases, and 1 with no value); Young's modulus 14% low and 20% (32 cases); index 7% high and 11% (18 cases); dielectric constant κ 4% high and 24% (8 cases, and 2 with no value); Tauc gap 22% low and 29% (27 cases). Over amorphous materials of all sorts, they were 1% high and 2% for 50 bond lengths, and 1% high and 13% for 53 coordination numbers. Between like materials the Tauc gap did no better than predicting no change. There were too few cases to judge dielectric constant κ. No formation energy or thermal conductivity was compared.", "properties": {"density": {"bar": "met", "least_change_taken_as_resolved": "10%"}, "Young's modulus": {"bar": "missed, with an error in a change of 20%, against a bar of 13% and 44% for predicting no change", "least_change_taken_as_resolved": "22%"}, "refractive index": {"bar": "missed, with an error in a change of 11%, against a bar of 3.5% and 22% for predicting no change", "least_change_taken_as_resolved": "13%"}, "mean bond length": {"bar": "missed, with an error in a change of 2.7% among films, against a bar of 2% and 22% for predicting no change", "least_change_taken_as_resolved": "4%"}, "mean coordination number": {"bar": "missed, with an error in a change of 13% (15% among films), against a bar of 10% and 69% for predicting no change", "least_change_taken_as_resolved": "17%"}}, "failed": {"Tauc gap, between like materials": "an error in a change of 29%, against a bar of 9% and 24% for predicting no change"}}, "atoms_in_the_cell": {"Ge": 28, "In": 10, "S": 28, "Te": 34}, "density_g_per_cm3": 4.673, "youngs_modulus_gpa": 23.781, "mean_coordination": 2.9, "mean_bond_length_angstrom": 2.545, "formation_energy_ev_per_atom": -0.167, "static_dielectric_constant": 18.334, "refractive_index": 3.288, "tauc_gap_ev": 0.817, "bulk_modulus_gpa": 18.837, "shear_modulus_gpa": 9.221, "electronic_dielectric_constant": 9.631, "hse06_gap_between_levels_at_gamma_ev": 1.142, "failures": [], "structure_from_the_learned_potential": {"cubic_cell_side_angstrom": 14.271, "positions_angstrom": {"Ge": [[4.302, 6.795, 10.685], [8.504, 2.009, 10.554], [8.248, 3.33, 1.652], [5.167, 4.437, 5.324], [9.994, 11.51, 5.224], [12.727, 6.761, 14.083], [6.593, 1.363, 4.585], [5.882, 7.642, 13.557], [10.57, 0.569, 3.327], [11.477, 6.625, 6.402], [6.143, 12.987, 10.008], [4.439, 7.987, 2.86], [8.121, 11.105, 13.738], [14.032, 0.939, 13.929], [12.73, 9.108, 10.575], [13.268, 12.15, 12.872], [6.6, 0.307, 8.193], [12.488, 3.645, 1.648], [2.993, 8.778, 7.616], [13.093, 13.394, 3.743], [4.273, 1.641, 3.767], [11.46, 4.428, 3.717], [0.746, 3.017, 10.43], [7.132, 8.992, 9.792], [13.026, 1.718, 6.211], [12.157, 10.403, 1.087], [9.696, 7.698, 13.127], [1.985, 8.503, 13.776]], "In": [[13.178, 10.32, 7.047], [2.933, 6.787, 5.909], [6.807, 0.577, 13.222], [4.564, 11.405, 1.347], [1.196, 11.614, 0.018], [8.042, 5.444, 10.566], [11.842, 3.795, 8.816], [2.144, 2.389, 6.812], [1.981, 10.176, 4.08], [4.334, 2.067, 10.406]], "S": [[5.552, 8.75, 11.617], [4.082, 3.874, 3.477], [13.984, 14.015, 5.777], [11.222, 6.008, 12.655], [6.671, 3.087, 11.149], [4.482, 10.078, 3.953], [2.887, 0.71, 5.175], [10.338, 5.009, 7.345], [12.305, 13.767, 14.115], [9.006, 0.552, 12.129], [11.197, 2.447, 4.913], [2.545, 8.07, 9.69], [6.644, 12.697, 0.197], [4.957, 14.141, 11.577], [1.682, 1.448, 9.1], [8.638, 1.209, 8.48], [3.125, 10.344, 13.245], [13.913, 5.153, 0.794], [8.162, 1.257, 2.952], [12.725, 5.967, 4.653], [14.035, 4.739, 9.422], [3.561, 4.545, 6.972], [4.948, 1.754, 8.088], [9.957, 3.723, 10.669], [0.105, 3.404, 5.884], [0.664, 9.247, 1.101], [6.967, 3.231, 5.797], [12.207, 1.44, 8.241]], "Te": [[8.122, 11.579, 10.765], [10.529, 2.642, 0.307], [6.465, 13.38, 5.922], [1.635, 10.975, 6.789], [13.055, 2.432, 12.047], [10.199, 13.941, 5.838], [9.087, 5.262, 3.405], [2.772, 3.829, 11.796], [9.582, 7.871, 10.258], [13.412, 7.641, 7.793], [9.371, 10.018, 7.275], [3.619, 6.52, 14.262], [7.651, 5.742, 13.441], [5.268, 10.098, 7.533], [5.774, 6.956, 5.098], [0.206, 7.354, 12.183], [0.788, 10.593, 10.435], [9.945, 12.103, 1.543], [6.177, 6.364, 8.721], [11.224, 7.97, 1.577], [12.363, 10.697, 4.352], [11.34, 10.43, 12.673], [11.6, 11.615, 8.963], [8.194, 11.092, 3.403], [13.696, 13.044, 10.384], [1.864, 14.151, 12.916], [1.355, 12.602, 2.72], [6.775, 9.077, 1.208], [3.732, 0.636, 1.449], [0.114, 1.916, 2.07], [1.576, 7.414, 3.614], [5.439, 2.53, 0.35], [4.044, 11.696, 9.411], [9.503, 7.962, 5.377]]}}, "structure_relaxed_by_dft": {"cubic_cell_side_angstrom": 14.409, "positions_angstrom": {"Ge": [[4.338, 6.895, 10.74], [8.469, 2.07, 10.756], [8.264, 3.446, 1.807], [5.168, 4.455, 5.334], [10.054, 11.691, 5.303], [12.942, 6.835, 14.103], [6.649, 1.402, 4.593], [6.068, 7.52, 13.698], [10.687, 0.712, 3.5], [11.592, 6.725, 6.506], [6.179, 13.094, 9.968], [4.407, 7.938, 2.798], [8.163, 11.024, 13.765], [14.171, 0.969, 14.089], [12.83, 9.449, 10.584], [13.254, 12.334, 13.142], [6.646, 0.428, 8.302], [12.599, 3.743, 1.624], [3.096, 8.876, 7.602], [13.168, 13.638, 3.83], [4.3, 1.574, 3.864], [11.705, 4.49, 3.792], [0.715, 3.093, 10.606], [7.143, 9.164, 9.883], [13.255, 1.786, 6.338], [12.137, 10.455, 1.121], [9.887, 7.784, 13.156], [2.129, 8.553, 14.058]], "In": [[13.328, 10.543, 7.073], [2.977, 6.796, 6.039], [6.627, 0.434, 13.26], [4.931, 10.854, 0.978], [1.053, 11.746, 0.114], [8.121, 5.53, 10.643], [11.946, 3.866, 8.972], [2.285, 2.341, 6.958], [1.74, 10.095, 3.748], [4.238, 2.023, 10.561]], "S": [[5.715, 8.774, 11.872], [4.02, 3.807, 3.546], [14.145, 14.197, 5.865], [11.507, 6.222, 12.539], [6.615, 3.106, 11.349], [4.263, 10.41, 3.356], [2.982, 0.614, 5.331], [10.448, 5.13, 7.497], [12.42, 13.989, 0.037], [8.924, 0.564, 12.33], [11.425, 2.529, 5.042], [2.73, 8.296, 9.722], [6.548, 12.609, 0.207], [4.865, 14.105, 11.55], [1.737, 1.511, 9.293], [8.675, 1.338, 8.652], [3.222, 10.518, 13.536], [14.061, 5.132, 0.606], [8.229, 1.279, 3.002], [12.933, 6.0, 4.843], [14.147, 4.839, 9.628], [3.652, 4.558, 7.058], [5.046, 1.959, 8.234], [9.996, 3.757, 10.82], [0.249, 3.434, 6.038], [0.737, 9.327, 1.208], [6.989, 3.281, 5.805], [12.401, 1.505, 8.364]], "Te": [[8.179, 11.737, 10.838], [10.526, 2.875, 0.357], [6.566, 13.609, 6.026], [1.692, 10.953, 6.575], [13.124, 2.269, 12.099], [10.341, 14.099, 5.98], [9.295, 5.266, 3.58], [2.704, 3.746, 12.104], [9.602, 8.028, 10.327], [13.503, 7.836, 7.873], [9.566, 10.12, 7.336], [3.736, 6.502, 0.105], [7.909, 5.706, 13.53], [5.369, 10.168, 7.222], [5.827, 6.959, 5.086], [0.39, 7.606, 12.341], [0.857, 10.81, 10.664], [9.877, 12.07, 1.469], [6.214, 6.434, 8.827], [11.401, 7.93, 1.534], [12.403, 10.908, 4.352], [11.324, 10.636, 12.775], [11.861, 11.834, 9.163], [8.178, 11.358, 3.534], [13.956, 13.274, 10.681], [1.826, 14.204, 13.039], [1.212, 12.765, 2.806], [7.027, 8.924, 1.254], [3.699, 0.517, 1.579], [0.134, 2.033, 2.049], [1.72, 7.199, 3.64], [5.305, 2.366, 0.278], [4.143, 11.892, 9.008], [9.606, 8.057, 5.452]]}}, "run_times": ["melt and quench on a learned NEP in LAMMPS, and an anneal on PET-MAD-S 1.6, 6 runs (100 atoms): 784 to 1,366 s each on 4 vCPUs (AMD EPYC, Intel Xeon).", "r²SCAN+rVV10 relaxation in VASP, 6 runs (100 atoms): 529 to 1,107 s each on 16 vCPUs (AMD EPYC, Intel Xeon).", "r²SCAN response to a field in VASP, 3 runs (100 atoms): 1,917 to 3,189 s each on 16 vCPUs (AMD EPYC).", "r²SCAN+rVV10 force constants in VASP, 3 runs (100 atoms): 632 to 872 s each on 16 vCPUs (AMD EPYC).", "r²SCAN+rVV10 elastic constants in VASP, 6 runs (100 atoms): 700 to 1,390 s each on 16 vCPUs (AMD EPYC, Intel Xeon).", "HSE06 levels in VASP, 4 runs (100 atoms): 151 to 210 s each on 16 vCPUs (Intel Xeon).", "r²SCAN optical spectrum in VASP, 4 runs (100 atoms): 523 to 1,260 s each on 16 vCPUs (AMD EPYC, Intel Xeon).", "r²SCAN response to a field in VASP, with no result: 76 s on 16 vCPUs (Intel Xeon)."]}